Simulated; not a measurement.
{"formula": "LuOs3B2", "space_group": "P6/mmm", "property": "relaxed structure and formation energy", "method": {"name": "r²SCAN", "program": "dft", "known_error": "On alloys and other crystals with few anions or none in our tests, it missed measured formation enthalpies by 0.05 eV per atom and volumes by 1.5% on average. Its competing phases and elements may have used one too. Put on one zero, their energies agreed within 0.13 meV per atom in nine of ten, but about one magnetic run in fifty ended in another state."}, "notes": ["A learned potential took the relaxation's first steps, and DFT finished it. No distortion of lower symmetry was looked for, except any that an order of spins or orbitals brings, so the crystal may be unstable against one.", "The values with spin–orbit coupling rest on a further run, with no atom moved. All the others leave it out.", "The hull is built from a list of measured and predicted phases of these elements, in the same method. Most of those were relaxed by a learned potential and then loosely by DFT, which in a few left the potential's cell as it was.", "In our tests the cohesive energies of 22 transition metals missed by 0.4 eV per atom on average, and a compound carries its elements' errors in proportion.", "The states at the Fermi level are averaged over about 0.1 eV.", "The formation energy is relative to hcp Lu (ferromagnetic in r²SCAN, unlike the real metal; the moments lower it by about 25 meV per atom), hcp Os and α-rhombohedral B.", "Our list of phases has no other structure of this formula, so none was compared."], "structure": {"cell": {"a": 5.493, "c": 3.009}, "sites": [["Lu", "1a", 0, 0, 0], ["Os", "3g", 0.5, 0, 0.5], ["B", "2c", "1/3", "2/3", 0]], "relaxed_in": "r²SCAN", "before_relaxation": {"source": "a measured one from the Crystallography Open Database", "space_group": "P6/mmm", "cell": {"a": 5.455, "c": 3.064}, "sites": [["Lu", "1a", 0, 0, 0], ["Os", "3g", 0.5, 0, 0.5], ["B", "2c", "1/3", "2/3", 0]]}}, "values": {"formation_energy_eV_per_atom": -0.367, "energy_above_hull_meV_per_atom": 89, "cohesive_energy_eV_per_atom": 7.21, "band_gap_eV": 0.0, "states_at_fermi_level_per_eV_per_atom": 0.45, "unenhanced_sommerfeld_coefficient_mJ_per_K2_per_mol_of_atoms": 1.06, "density_g_per_cm3": 16.2, "volume_Å3_per_atom": 13.1, "magnetic_order": "none", "formation_energy_with_spin_orbit_eV_per_atom": -0.367, "band_gap_with_spin_orbit_eV": 0.0, "states_at_fermi_level_with_spin_orbit_per_eV_per_atom": 0.48, "dimensions_of_bonding": 3, "is_polar": false, "nearest_neighbours_Å": {"Os–B": 2.19, "Lu–Lu": 3.01}, "neighbours": {"Lu": "2 Lu at 3.01 Å, 12 Os at 3.13 Å and 6 B at 3.17 Å", "Os": "4 B at 2.19 Å, 6 Os (4 at 2.75 and 2 at 3.01 Å) and 4 Lu at 3.13 Å", "B": "6 Os at 2.19 Å and 3 Lu at 3.17 Å"}, "lowest_mixture_of_other_formulas": [{"formula": "LuOsB2", "space_group": "Pnma", "share_of_atoms": 0.667, "formation_energy_eV_per_atom": -0.685, "structure_is_from": "the Materials Project"}, {"formula": "Os", "share_of_atoms": 0.333}], "energy_above_that_mixture_meV_per_atom": 89}, "measured": ["Measured at an unlisted temperature: a = 5.455 Å and c = 3.064 Å (Lee et al., Journal of Low Temperature Physics, 1987; COD 1510750). The relaxed volume is 0.4% smaller.", "The measured Debye temperature is 355 K, from the normal-state heat capacity, on a polycrystal (Chaudhary et al., Physical Review B, 2025).", "Another published value of the Debye temperature is 316 K, from the low-temperature heat capacity, on a polycrystal (Xiao et al., arXiv:2504.16412, 2025).", "The measured electron–phonon coupling is 0.61, by McMillan's formula, from the critical temperature, on a polycrystal (Xiao et al., arXiv:2504.16412, 2025).", "The measured superconducting critical temperature is 4.63 K, by resistivity, on a polycrystal (Xiao et al., arXiv:2504.16412, 2025).", "The measured Sommerfeld coefficient is 14.28 mJ/K² per mole of formula units, from 2 to 10 K, from the heat capacity, on a polycrystal (Chaudhary et al., arXiv:2507.04693, 2025).", "Another published value of the Sommerfeld coefficient is 17.8 mJ/K² per mole of formula units, below 5 K, from the heat capacity, on a polycrystal (Xiao et al., arXiv:2504.16412, 2025).", "Measured: Sommerfeld coefficient 2.38 mJ/(K² mol of atoms) (from 2 to 10 K, from the heat capacity, on a polycrystal).", "Measured: Sommerfeld coefficient 2.97 mJ/(K² mol of atoms) (below 5 K, from the heat capacity, on a polycrystal).", "Measured: band gap 0 eV (CaCu5 type, a metal, no gap).", "Measured: volume 13.16 Å³/atom (diffraction)."], "notes_on_the_results": {"notes": ["The relaxed crystal is itself among the listed phases, one from the Materials Project, and the Materials Project or the COD lists a sample in its space group.", "No lower state came from starting with parallel or opposed spins."]}, "run_times": {"relaxation_and_ground_state": ["r²SCAN single point, 9 runs: from 6 s (6 atoms, 200 k-points, spin-polarised) to 15 s (6 atoms, 588 k-points, spin-polarised, light settings) on 4 vCPUs (AMD EPYC), summing to 82 s.", "r²SCAN single point, 3 runs (12 atoms, spin-polarised, light settings): from 8 s (294 k-points) to 12 s (288 k-points) on 16 vCPUs (AMD EPYC), summing to 31 s.", "r²SCAN relaxation, 2 runs (6 atoms, 4 steps): 8 s (588 k-points) and 16 s (1,296 k-points) on 4 vCPUs (AMD EPYC).", "r²SCAN single point with band energies (6 atoms, 637 k-points, bands at 228 k-points): 14 s on 4 vCPUs (AMD EPYC).", "r²SCAN single point with density of states (6 atoms, 270 k-points, 2,160-point k-mesh for the density of states): 12 s on 4 vCPUs (AMD EPYC).", "r²SCAN+SOC single point with density of states (6 atoms, 270 k-points, 2,160-point k-mesh for the density of states): 11 s on 16 vCPUs (AMD EPYC).", "Together these used 20 vCPU-minutes."]}}